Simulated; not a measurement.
{"material": "amorphous Ga₀.₈Hf₀.₂O₁.₆ on monolayer WSe₂", "family": "amorphous insulators on monolayer channels", "design": {"channel": "WSe2", "host": "Ga", "guest": "Hf", "share": 0.2, "nitrogen": 0}, "what": "one periodic stack of amorphous Ga₀.₈Hf₀.₂O₁.₆ and monolayer WSe₂, with two interfaces", "formula": "Ga44Hf11W12H8O92Se24", "method": "A stack is periodic, with one perfect trigonal prismatic sheet of 12 formula units between the two faces of a film of the insulator. The film was melted and quenched alone by the learned potential PET-MAD, with every mass set to 25 u, and four hydrogens on each face, which extra anions balance (two H₂O in an oxide). Restraints kept it within 21 Å, the anions apart, and each hydrogen on an anion near its face. That potential, with D3's dispersion, laid the sheet on the film and set the stack's height. Then r²SCAN+rVV10 relaxed its atoms for up to about eight steps at Γ, and r²SCAN at one other k-point lined up the sheet and the film's middle by the potentials at their atoms. The insulator's edges are medians over 6 cells of the glass alone, which PET-MAD quenched and r²SCAN relaxed. They are from PBE0 with 1/ε∞ of exact exchange, in one snapshot of PET-MAD's zero-point and 300 K vibrations. The sheet is cut from the 2H crystal, as r²SCAN+rVV10 relaxes that. Its edges are the free sheet's in HSE06, each moved as spin–orbit coupling moves r²SCAN's. The code is our DFT code, but for the crystal, the spin–orbit shifts and the glass's ε∞, which are VASP's.", "check_against_measurements": {"summary": "This method failed its check, against 20 barriers for holes by photoemission on MoS₂ and WS₂ of one or more layers. A change of insulator was 1.31 eV off (root mean square), where 0.5 was allowed and predicting no change gives 1.28. The values were 1.0 eV off, and the worst, one each of TiO₂ and ZnO, 2.5 eV. Three changes of channel on silica were 0.95 eV off, against 0.57. Six conduction edges by internal photoemission were from 0.4 eV too low to 1.4 eV too high. These figures are from before hydrogen was tethered to the anions in the melt. The channel's gap, which the barrier for electrons subtracts, is unchecked, as are the density, the permittivity and the bonds.", "properties": {}}, "caveats": ["The barriers rest on the dipoles of the film's faces, which the potential and the assumed amount of hydrogen set, and the standard errors leave that out. The potential feels no long-range field, and nothing keeps a film unpolarised. So a stack's barriers are for the film's middle, between faces whose own can differ by 2 eV. An insulator that is grown on a sheet may meet it quite differently, and its screening of the sheet's gap isn't included.", "A stack has a gap if r²SCAN gives it over 0.3 eV at its one k-point. The others are averaged in, and the mean is unsound if they are the majority.", "By our own rule, a cell is partly crystallised if its cations' strongest Bragg peak is over half a perfect crystal's. Glassy ones have 0.15 to 0.4 of it, and some lie between.", "The hybrid's gaps of these glasses can miss those of real films by about 2 eV either way. Silica's is 9.9 eV against a measured 8.9 (Afanas'ev and Stesmans, 2000).", "The quick quench leaves defects in some films, such as molecules of water, or silicon with under four anions."], "this_stack": {"electron_barrier_ev": -0.085, "hole_barrier_ev": 3.397, "r2scan_gap_at_one_k_point_ev": 1.888}, "mean_of_all_stacks": {"electron_barrier_ev": -0.047, "hole_barrier_ev": 3.36, "percent_with_a_gap": 100.0}, "partly_crystallised": false, "strongest_bragg_peak_of_the_cations": 0.232, "closest_pair_across_without_hydrogen": {"atoms": "Se–O", "angstrom": 2.93}, "hydrogens_on_no_anion": 0, "oxygens_with_two_or_more_hydrogens": 0, "quench_ps": 15.0, "structure_from_learned_potential": {"lattice_angstrom": [[11.424, 0.0, 0.0], [-5.712, 9.894, 0.0], [0.0, 0.0, 25.264]], "sites_fractional": [["W", 0.1466, 0.6635, 0.0638], ["Se", 0.8116, 0.3297, 0.9973], ["Se", 0.8158, 0.3331, 0.1272], ["W", 0.3135, 0.9985, 0.0635], ["Se", 0.9793, 0.6636, 0.998], ["Se", 0.9786, 0.6642, 0.1288], ["W", 0.1462, 0.1655, 0.0629], ["Se", 0.8117, 0.8313, 0.997], ["Se", 0.8117, 0.8297, 0.1287], ["W", 0.3132, 0.4977, 0.0636], ["Se", 0.9788, 0.1632, 0.9969], ["Se", 0.9798, 0.1657, 0.1284], ["W", 0.4796, 0.8301, 0.0645], ["Se", 0.1483, 0.4989, 0.997], ["Se", 0.1459, 0.4969, 0.1293], ["W", 0.4795, 0.3317, 0.0639], ["Se", 0.1469, 0.9985, 0.9975], ["Se", 0.1438, 0.9968, 0.1278], ["W", 0.6454, 0.6636, 0.0631], ["Se", 0.3141, 0.3317, 0.9974], ["Se", 0.3118, 0.3307, 0.1297], ["W", 0.8125, 0.9973, 0.0634], ["Se", 0.4793, 0.6648, 0.9977], ["Se", 0.4795, 0.6632, 0.13], ["W", 0.6455, 0.164, 0.0636], ["Se", 0.3144, 0.8311, 0.9988], ["Se", 0.3118, 0.831, 0.1299], ["W", 0.8119, 0.4978, 0.0628], ["Se", 0.4798, 0.1655, 0.9983], ["Se", 0.4794, 0.1647, 0.1297], ["W", 0.9776, 0.8304, 0.0627], ["Se", 0.6449, 0.4969, 0.997], ["Se", 0.6468, 0.4983, 0.1294], ["W", 0.9815, 0.3319, 0.0621], ["Se", 0.6446, 0.9962, 0.9983], ["Se", 0.6471, 0.9982, 0.1298], ["O", 0.8606, 0.4779, 0.5134], ["O", 0.4774, 0.4848, 0.46], ["Ga", 0.2606, 0.1011, 0.5783], ["O", 0.7958, 0.9307, 0.3327], ["O", 0.7592, 0.2352, 0.4424], ["O", 0.3087, 0.4137, 0.6947], ["O", 0.9014, 0.4924, 0.8797], ["O", 0.1119, 0.6732, 0.5501], ["Ga", 0.8597, 0.8686, 0.2802], ["O", 0.21, 0.9491, 0.3861], ["O", 0.023, 0.7868, 0.4572], ["Ga", 0.093, 0.4412, 0.3732], ["Ga", 0.3038, 0.4658, 0.4547], ["O", 0.9236, 0.1049, 0.5099], ["O", 0.7089, 0.4508, 0.4147], ["Ga", 0.4738, 0.3211, 0.8296], ["O", 0.2406, 0.0523, 0.2468], ["Ga", 0.432, 0.4941, 0.6369], ["O", 0.5436, 0.4852, 0.358], ["O", 0.575, 0.0621, 0.7905], ["O", 0.7166, 0.1163, 0.8855], ["O", 0.7512, 0.9061, 0.6933], ["O", 0.7412, 0.6876, 0.288], ["O", 0.7894, 0.492, 0.304], ["Ga", 0.159, 0.5831, 0.6894], ["Ga", 0.1094, 0.7017, 0.4194], ["Ga", 0.9077, 0.9468, 0.7306], ["O", 0.7179, 0.8839, 0.8385], ["O", 0.0796, 0.9805, 0.841], ["O", 0.7023, 0.6272, 0.5285], ["Ga", 0.9877, 0.6001, 0.308], ["Hf", 0.3523, 0.8926, 0.6224], ["O", 0.7647, 0.5427, 0.794], ["O", 0.9432, 0.99, 0.2276], ["O", 0.8366, 0.7207, 0.8805], ["O", 0.9507, 0.0982, 0.7659], ["O", 0.2856, 0.9299, 0.7921], ["O", 0.5838, 0.1964, 0.3466], ["O", 0.1288, 0.2204, 0.308], ["O", 0.5861, 0.7743, 0.4565], ["Ga", 0.5574, 0.8149, 0.6005], ["Ga", 0.1815, 0.8804, 0.2811], ["Ga", 0.1971, 0.7526, 0.7731], ["Ga", 0.6988, 0.471, 0.5355], ["Ga", 0.6411, 0.6494, 0.4663], ["O", 0.2488, 0.2625, 0.4496], ["O", 0.3999, 0.0141, 0.8942], ["O", 0.7092, 0.2341, 0.2323], ["O", 0.3572, 0.5009, 0.2686], ["O", 0.95, 0.1209, 0.6344], ["Ga", 0.8996, 0.0979, 0.3721], ["O", 0.3055, 0.184, 0.8493], ["O", 0.3562, 0.9377, 0.3075], ["O", 0.2012, 0.1297, 0.7413], ["O", 0.7458, 0.7205, 0.4035], ["Ga", 0.9687, 0.6813, 0.8712], ["O", 0.5375, 0.9338, 0.6468], ["Hf", 0.4494, 0.8305, 0.4744], ["Ga", 0.3584, 0.2727, 0.7079], ["Ga", 0.4421, 0.0663, 0.7542], ["Hf", 0.7619, 0.301, 0.3036], ["O", 0.5372, 0.6348, 0.7581], ["Ga", 0.8765, 0.327, 0.7172], ["Hf", 0.1386, 0.1834, 0.8116], ["O", 0.3505, 0.2272, 0.3613], ["Ga", 0.1821, 0.0004, 0.685], ["O", 0.0408, 0.9148, 0.3073], ["O", 0.7462, 0.4248, 0.6008], ["O", 0.039, 0.404, 0.5903], ["O", 0.2627, 0.6778, 0.6335], ["O", 0.938, 0.8684, 0.5671], ["Ga", 0.7427, 0.042, 0.6519], ["O", 0.5773, 0.0208, 0.499], ["Ga", 0.7378, 0.5815, 0.3571], ["Ga", 0.2516, 0.9935, 0.8582], ["Ga", 0.6515, 0.1024, 0.3911], ["O", 0.0958, 0.6978, 0.7085], ["Ga", 0.0172, 0.8752, 0.3869], ["O", 0.5098, 0.3911, 0.6575], ["O", 0.0882, 0.7128, 0.2557], ["O", 0.2929, 0.4597, 0.5929], ["O", 0.2042, 0.6771, 0.3618], ["Ga", 0.1068, 0.2242, 0.4971], ["O", 0.2697, 0.8236, 0.4628], ["O", 0.058, 0.3959, 0.6936], ["O", 0.5471, 0.6749, 0.64], ["O", 0.4738, 0.2519, 0.7562], ["O", 0.849, 0.2997, 0.7905], ["Ga", 0.0982, 0.0858, 0.2656], ["O", 0.138, 0.8153, 0.8955], ["O", 0.8345, 0.4652, 0.7063], ["O", 0.0272, 0.6815, 0.8031], ["O", 0.7582, 0.1965, 0.6751], ["O", 0.2668, 0.636, 0.7533], ["Ga", 0.8723, 0.3792, 0.5719], ["O", 0.4411, 0.1318, 0.4333], ["O", 0.5001, 0.7337, 0.3445], ["Ga", 0.6574, 0.7191, 0.7026], ["Hf", 0.907, 0.6668, 0.7354], ["O", 0.1988, 0.0081, 0.5129], ["O", 0.2622, 0.3783, 0.7997], ["Ga", 0.5716, 0.1641, 0.5336], ["O", 0.751, 0.0138, 0.4211], ["Hf", 0.2158, 0.5766, 0.5531], ["Hf", 0.4956, 0.3374, 0.4213], ["O", 0.1468, 0.1843, 0.5646], ["O", 0.0105, 0.8766, 0.7045], ["O", 0.3459, 0.9911, 0.6914], ["Ga", 0.5603, 0.1024, 0.8617], ["O", 0.5631, 0.312, 0.5065], ["O", 0.4223, 0.076, 0.5771], ["Hf", 0.6909, 0.6682, 0.8272], ["Ga", 0.6671, 0.832, 0.386], ["O", 0.9973, 0.1844, 0.8603], ["Ga", 0.2789, 0.9909, 0.4539], ["Ga", 0.428, 0.5442, 0.3339], ["O", 0.2565, 0.1712, 0.6463], ["Hf", 0.825, 0.1123, 0.8266], ["Ga", 0.3502, 0.5278, 0.7603], ["Ga", 0.8404, 0.42, 0.4447], ["O", 0.7508, 0.207, 0.5521], ["O", 0.791, 0.1619, 0.3377], ["Ga", 0.3892, 0.0861, 0.3556], ["O", 0.9608, 0.6901, 0.3656], ["O", 0.7538, 0.6337, 0.681], ["Ga", 0.7703, 0.1105, 0.4906], ["Ga", 0.6935, 0.455, 0.6646], ["O", 0.7275, 0.9497, 0.5846], ["Ga", 0.7764, 0.3979, 0.8225], ["O", 0.0356, 0.2651, 0.3978], ["Ga", 0.1765, 0.2103, 0.3788], ["O", 0.4924, 0.9301, 0.3976], ["O", 0.1817, 0.9188, 0.611], ["O", 0.0209, 0.036, 0.3992], ["Hf", 0.0582, 0.8145, 0.5364], ["O", 0.4142, 0.7935, 0.5583], ["O", 0.611, 0.289, 0.8538], ["O", 0.3269, 0.628, 0.4839], ["O", 0.1509, 0.4024, 0.4997], ["Ga", 0.3797, 0.8049, 0.3465], ["O", 0.812, 0.7761, 0.7649], ["O", 0.0193, 0.5113, 0.4248], ["Ga", 0.9134, 0.0099, 0.573], ["Hf", 0.1208, 0.3003, 0.6312], ["O", 0.2749, 0.4727, 0.3813], ["O", 0.5365, 0.4952, 0.8489], ["O", 0.9794, 0.4335, 0.3173], ["H", 0.6971, 0.1494, 0.2195], ["H", 0.7431, 0.6262, 0.2621], ["H", 0.2792, 0.4109, 0.2712], ["H", 0.3158, 0.0991, 0.2228], ["H", 0.8668, 0.4493, 0.9137], ["H", 0.1967, 0.7962, 0.9169], ["H", 0.6603, 0.884, 0.8666], ["H", 0.9979, 0.9228, 0.8607]]}, "structure_after_r2scan": {"lattice_angstrom": [[11.424, 0.0, 0.0], [-5.712, 9.894, 0.0], [0.0, 0.0, 25.264]], "sites_fractional": [["W", 0.1226, 0.6732, 0.0648], ["Se", 0.7891, 0.3399, 0.9975], ["Se", 0.7919, 0.3437, 0.1282], ["W", 0.2904, 0.0087, 0.0638], ["Se", 0.9571, 0.6738, 0.998], ["Se", 0.9547, 0.6744, 0.1298], ["W", 0.1224, 0.1745, 0.0631], ["Se", 0.7888, 0.8415, 0.997], ["Se", 0.7894, 0.84, 0.1294], ["W", 0.2899, 0.5077, 0.0642], ["Se", 0.9556, 0.1736, 0.9967], ["Se", 0.957, 0.1753, 0.1297], ["W", 0.4574, 0.8398, 0.0653], ["Se", 0.1247, 0.5088, 0.9976], ["Se", 0.1226, 0.5064, 0.1305], ["W", 0.4566, 0.3414, 0.064], ["Se", 0.1241, 0.0084, 0.9969], ["Se", 0.1216, 0.0072, 0.1285], ["W", 0.6227, 0.6739, 0.0635], ["Se", 0.2904, 0.3417, 0.9975], ["Se", 0.2886, 0.3398, 0.13], ["W", 0.7904, 0.0081, 0.0638], ["Se", 0.4562, 0.6746, 0.9979], ["Se", 0.457, 0.6725, 0.1309], ["W", 0.6226, 0.1739, 0.0639], ["Se", 0.2921, 0.8403, 0.0002], ["Se", 0.2893, 0.8412, 0.1308], ["W", 0.7891, 0.5083, 0.063], ["Se", 0.4567, 0.1754, 0.9978], ["Se", 0.4568, 0.1748, 0.1303], ["W", 0.9557, 0.8409, 0.0629], ["Se", 0.6218, 0.5071, 0.997], ["Se", 0.6238, 0.5082, 0.1299], ["W", 0.9579, 0.3412, 0.063], ["Se", 0.6214, 0.0055, 0.9985], ["Se", 0.6247, 0.0083, 0.1303], ["O", 0.8667, 0.4719, 0.5138], ["O", 0.4856, 0.4809, 0.4615], ["Ga", 0.265, 0.0962, 0.5781], ["O", 0.8029, 0.928, 0.3332], ["O", 0.7639, 0.2309, 0.4437], ["O", 0.3107, 0.4106, 0.6943], ["O", 0.9023, 0.4933, 0.8793], ["O", 0.1179, 0.6716, 0.5507], ["Ga", 0.8652, 0.866, 0.2799], ["O", 0.2168, 0.9458, 0.3866], ["O", 0.0289, 0.7841, 0.4569], ["Ga", 0.1021, 0.4404, 0.3732], ["Ga", 0.3116, 0.462, 0.4556], ["O", 0.9304, 0.1038, 0.5104], ["O", 0.7153, 0.447, 0.4152], ["Ga", 0.4771, 0.3209, 0.8295], ["O", 0.2448, 0.0452, 0.2457], ["Ga", 0.4364, 0.494, 0.6374], ["O", 0.5488, 0.4811, 0.359], ["O", 0.5807, 0.0623, 0.7903], ["O", 0.7223, 0.119, 0.8854], ["O", 0.7557, 0.9078, 0.6931], ["O", 0.7482, 0.6845, 0.2879], ["O", 0.7937, 0.4866, 0.3046], ["Ga", 0.1641, 0.5828, 0.6898], ["Ga", 0.1144, 0.6973, 0.4187], ["Ga", 0.9132, 0.9485, 0.73], ["O", 0.7213, 0.8847, 0.8375], ["O", 0.083, 0.9788, 0.8386], ["O", 0.7182, 0.6272, 0.5264], ["Ga", 0.9911, 0.5941, 0.3072], ["Hf", 0.3556, 0.889, 0.6222], ["O", 0.7687, 0.5438, 0.7926], ["O", 0.9475, 0.9905, 0.2286], ["O", 0.8422, 0.725, 0.8781], ["O", 0.9546, 0.0997, 0.7652], ["O", 0.2901, 0.9289, 0.7923], ["O", 0.5893, 0.1923, 0.3478], ["O", 0.143, 0.2195, 0.3072], ["O", 0.5917, 0.7687, 0.4553], ["Ga", 0.5634, 0.8155, 0.5997], ["Ga", 0.1863, 0.8753, 0.2799], ["Ga", 0.2012, 0.7518, 0.7732], ["Ga", 0.706, 0.4674, 0.5351], ["Ga", 0.6497, 0.6459, 0.4653], ["O", 0.2561, 0.26, 0.4499], ["O", 0.4046, 0.0151, 0.8937], ["O", 0.7136, 0.2232, 0.234], ["O", 0.3598, 0.496, 0.2698], ["O", 0.9571, 0.1208, 0.6351], ["Ga", 0.9058, 0.0943, 0.3733], ["O", 0.3092, 0.1832, 0.8488], ["O", 0.3598, 0.9317, 0.308], ["O", 0.2037, 0.1301, 0.7402], ["O", 0.7537, 0.7169, 0.4025], ["Ga", 0.9723, 0.682, 0.8716], ["O", 0.5434, 0.9346, 0.6457], ["Hf", 0.4551, 0.8255, 0.4737], ["Ga", 0.3634, 0.2711, 0.7074], ["Ga", 0.4462, 0.0642, 0.7544], ["Hf", 0.7674, 0.2948, 0.3039], ["O", 0.5404, 0.633, 0.7558], ["Ga", 0.881, 0.3274, 0.7171], ["Hf", 0.1422, 0.1827, 0.8116], ["O", 0.3579, 0.2222, 0.3624], ["Ga", 0.188, 0.9989, 0.6854], ["O", 0.0463, 0.9103, 0.3073], ["O", 0.7501, 0.4221, 0.601], ["O", 0.0434, 0.4004, 0.5904], ["O", 0.2687, 0.6741, 0.6336], ["O", 0.9433, 0.8674, 0.5675], ["Ga", 0.747, 0.0421, 0.6511], ["O", 0.5827, 0.0146, 0.4992], ["Ga", 0.7422, 0.5758, 0.3567], ["Ga", 0.2551, 0.993, 0.8582], ["Ga", 0.6578, 0.0989, 0.392], ["O", 0.102, 0.6989, 0.708], ["Ga", 0.0247, 0.8723, 0.3864], ["O", 0.5155, 0.393, 0.6586], ["O", 0.0927, 0.7072, 0.2555], ["O", 0.2971, 0.4556, 0.5928], ["O", 0.2125, 0.6714, 0.3625], ["Ga", 0.1141, 0.2214, 0.4977], ["O", 0.2751, 0.8171, 0.4622], ["O", 0.0624, 0.3952, 0.6935], ["O", 0.5527, 0.6746, 0.6386], ["O", 0.4762, 0.2487, 0.7559], ["O", 0.8527, 0.3006, 0.79], ["Ga", 0.105, 0.0822, 0.2651], ["O", 0.1406, 0.8173, 0.8953], ["O", 0.842, 0.4672, 0.7057], ["O", 0.0311, 0.6816, 0.803], ["O", 0.7673, 0.2002, 0.6725], ["O", 0.2703, 0.6344, 0.7535], ["Ga", 0.8752, 0.3737, 0.5733], ["O", 0.4466, 0.1265, 0.4349], ["O", 0.5072, 0.7304, 0.344], ["Ga", 0.6637, 0.7203, 0.7014], ["Hf", 0.9127, 0.6679, 0.7349], ["O", 0.2021, 0.0018, 0.513], ["O", 0.2651, 0.3775, 0.7994], ["Ga", 0.5754, 0.1585, 0.5325], ["O", 0.7574, 0.0098, 0.422], ["Hf", 0.2206, 0.5734, 0.5532], ["Hf", 0.5015, 0.3321, 0.4224], ["O", 0.1512, 0.1791, 0.5652], ["O", 0.0156, 0.877, 0.7044], ["O", 0.3504, 0.9864, 0.6915], ["Ga", 0.5654, 0.1036, 0.8617], ["O", 0.5685, 0.3085, 0.5067], ["O", 0.426, 0.0706, 0.5759], ["Hf", 0.6948, 0.6698, 0.8262], ["Ga", 0.6736, 0.8284, 0.3857], ["O", 0.0022, 0.1836, 0.8603], ["Ga", 0.2841, 0.9846, 0.4547], ["Ga", 0.434, 0.5403, 0.3344], ["O", 0.2672, 0.1677, 0.6459], ["Hf", 0.8296, 0.1132, 0.8269], ["Ga", 0.3543, 0.5263, 0.7602], ["Ga", 0.8474, 0.4159, 0.4447], ["O", 0.7538, 0.2022, 0.5528], ["O", 0.7983, 0.1592, 0.3394], ["Ga", 0.3952, 0.0806, 0.3561], ["O", 0.9702, 0.6864, 0.3656], ["O", 0.7599, 0.6348, 0.6796], ["Ga", 0.7755, 0.106, 0.4916], ["Ga", 0.6992, 0.456, 0.6646], ["O", 0.7346, 0.9496, 0.5841], ["Ga", 0.7799, 0.3994, 0.822], ["O", 0.0442, 0.2628, 0.3966], ["Ga", 0.1843, 0.208, 0.3784], ["O", 0.4986, 0.9258, 0.3972], ["O", 0.1859, 0.9145, 0.6109], ["O", 0.0285, 0.0334, 0.3988], ["Hf", 0.059, 0.8089, 0.5363], ["O", 0.4189, 0.7913, 0.5578], ["O", 0.615, 0.2898, 0.853], ["O", 0.3366, 0.624, 0.4854], ["O", 0.157, 0.3991, 0.4999], ["Ga", 0.3865, 0.8007, 0.3458], ["O", 0.8153, 0.7765, 0.7633], ["O", 0.0266, 0.5073, 0.4256], ["Ga", 0.9221, 0.0108, 0.5738], ["Hf", 0.1261, 0.3015, 0.6326], ["O", 0.2833, 0.4706, 0.3824], ["O", 0.5388, 0.4958, 0.8463], ["O", 0.9843, 0.4292, 0.3184], ["H", 0.6995, 0.1402, 0.2186], ["H", 0.7476, 0.6248, 0.2607], ["H", 0.2841, 0.4042, 0.2723], ["H", 0.3177, 0.0899, 0.2204], ["H", 0.8661, 0.4496, 0.9132], ["H", 0.197, 0.7994, 0.9189], ["H", 0.6656, 0.8831, 0.8668], ["H", 0.0015, 0.9226, 0.8589]]}, "definitions": "The barrier for holes is the channel's valence edge less the insulator's, and that for electrons is the insulator's conduction edge less the channel's. By our own rule, the glass's valence edge passes over one filled level for every 20 anions, which in oxides usually puts it 0.2 to 0.7 eV under the highest, and with nitrogen can put it further. Its conduction edge passes over up to as many empty levels that are spread over fewer than ten atoms.", "run_times": ["r²SCAN and HSE06 on the channel in our DFT code, 2 runs (3 to 12 atoms): 24 to 45 s each on 16 vCPUs (AMD EPYC, Intel Xeon).", "melt, quench and vibrations of the glass with PET-MAD, 6 runs (117 atoms): 2,492 to 3,789 s each on 4 vCPUs (AMD EPYC).", "r²SCAN relaxation of the glass in our DFT code, 6 runs (117 atoms): 137 to 521 s each on 16 vCPUs (AMD EPYC, Intel Xeon).", "levels of the glass in our DFT code, once with HSE06 and twice with dielectric-dependent PBE0, 6 runs (117 atoms): 489 to 868 s each on 16 vCPUs (AMD EPYC).", "melt and quench of the film with PET-MAD, 16 runs (155 atoms): 986 to 3,348 s each on 4 vCPUs (AMD EPYC, Intel Xeon).", "relaxation of the sheet on the film with PET-MAD and D3, 16 runs (191 atoms): 462 to 905 s each on 4 vCPUs (AMD EPYC, Intel Xeon).", "r²SCAN+rVV10 relaxation of the stack in our DFT code, 16 runs (191 atoms): 114 to 314 s each on 16 vCPUs (AMD EPYC, Intel Xeon)."]}